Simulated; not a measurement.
{"formula": "H5As3O10", "space_group": "P-1", "property": "phonon spectrum", "method": {"name": "harmonic phonons by finite displacements in r²SCAN+rVV10", "program": "Our DFT code for the forces and phonopy 4.13 for the interpolation, with our own scripts for the force constants and sums", "known_error": "In our tests of r²SCAN, 11 of 136 crystals with a measured structure had an imaginary mode, and in 7 crystals whose lowest mode was at 20i to 73i cm⁻¹, VASP's lay within 9 cm⁻¹ of it."}, "notes": ["The force constants are from frozen waves at 12 distinct wavevectors, on a superlattice that is at least 11 Å across.", "The LO–TO splitting is from Born charges and ε∞ found by perturbation theory in our DFT code with r²SCAN.", "The optical frequencies at Γ are without the shift of the longitudinal modes.", "The zone's boundary is listed only where a wave doubles the cell.", "The dispersion's lines are in the reciprocal axes of the conventional cell, and run from Γ up to the wave that doubles the primitive cell. A point with * is interpolated, which is least sure for the lowest branches, and can make a real mode imaginary. At ζ = 0 the longitudinal modes have their shift for that direction.", "A negative frequency is an imaginary one.", "Wavevectors q are in the reciprocal axes of the conventional cell.", "The remaining notes are on the crystal's structure and ground state.", "The gap in r²SCAN+rVV10 is typically 20 to 30% too narrow, by our tests."], "caution": "Some of these results are doubtful; see the notes after them.", "values": {"has_imaginary_modes": true, "most_imaginary_frequency_cm-1": -485, "most_imaginary_at": "Γ", "highest_frequency_cm-1": 3528, "optical_frequencies_at_gamma_cm-1": [-485, 112, 119, 133, 158, 193, 195, 209, 215, 227, 248, 269, 278, 296, 303, 313, 317, 339, 358, 375, 400, 464, 493, 497, 519, 574, 586, 606, 645, 666, 714, 719, 747, 767, 774, 800, 828, 844, 872, 901, 943, 1050, 1120, 1141, 1239, 1266, 1500, 3087, 3113, 3482, 3485], "highest_longitudinal_frequency_at_gamma_cm-1": 3528, "frequencies_at_zone_boundary_cm-1": {"q = (1/2, 0, 0)": [-480, 85, 91, 91, 108, 117, 150, 176, 200, 202, 202, 227, 233, 242, 244, 254, 255, 292, 311, 312, 324, 383, 390, 412, 428, 504, 518, 539, 551, 582, 610, 647, 673, 711, 728, 735, 765, 780, 818, 831, 854, 894, 912, 938, 1050, 1129, 1160, 1250, 1258, 1501, 3089, 3121, 3486, 3489], "q = (1/2, 0, 1/2)": [-472, 62, 83, 111, 111, 129, 131, 180, 194, 202, 205, 222, 224, 247, 258, 268, 269, 288, 292, 306, 338, 382, 387, 420, 463, 473, 508, 534, 550, 605, 620, 647, 667, 705, 730, 732, 771, 775, 819, 823, 852, 894, 915, 935, 1049, 1129, 1150, 1251, 1260, 1502, 3090, 3123, 3485, 3491], "q = (0, 0, 1/2)": [-341, 39, 57, 76, 86, 103, 130, 139, 176, 194, 195, 233, 238, 249, 275, 287, 301, 311, 311, 333, 334, 365, 404, 409, 467, 498, 508, 553, 555, 609, 615, 654, 666, 715, 742, 748, 775, 793, 813, 837, 858, 865, 903, 947, 1052, 1122, 1140, 1239, 1271, 1504, 3087, 3156, 3482, 3492], "q = (1/2, 1/2, 1/2)": [-270, 81, 97, 114, 116, 143, 158, 172, 184, 207, 209, 217, 224, 247, 252, 267, 270, 286, 322, 325, 350, 376, 391, 415, 451, 482, 526, 540, 543, 589, 607, 651, 666, 717, 717, 748, 775, 778, 811, 816, 837, 902, 910, 975, 1060, 1134, 1142, 1232, 1294, 1501, 3084, 3132, 3481, 3490], "q = (1/2, 1/2, 0)": [-248, 83, 97, 112, 113, 128, 167, 176, 184, 191, 206, 219, 234, 249, 256, 264, 266, 287, 300, 343, 362, 365, 394, 414, 432, 486, 509, 532, 549, 584, 612, 650, 665, 717, 720, 748, 773, 778, 815, 821, 842, 904, 905, 972, 1063, 1140, 1144, 1232, 1294, 1500, 3083, 3136, 3484, 3487], "q = (0, 1/2, 0)": [-228, 41, 74, 91, 104, 126, 142, 152, 164, 181, 200, 202, 237, 244, 266, 285, 299, 313, 327, 332, 362, 369, 373, 396, 472, 493, 519, 568, 580, 588, 619, 647, 652, 723, 731, 746, 783, 787, 799, 817, 849, 880, 909, 1050, 1063, 1132, 1136, 1239, 1325, 1499, 3084, 3136, 3486, 3510], "q = (0, 1/2, 1/2)": [35, 60, 96, 97, 109, 134, 160, 168, 199, 200, 202, 207, 223, 239, 276, 284, 303, 320, 334, 342, 356, 365, 381, 383, 474, 488, 510, 528, 571, 601, 620, 659, 673, 721, 745, 746, 784, 791, 801, 820, 843, 858, 918, 1043, 1056, 1134, 1138, 1239, 1331, 1504, 3082, 3126, 3481, 3518]}, "dispersion_cm-1": {"(ζ, 0, 0)": {"ζ = 0": [-481, 0, 0, 0, 112, 119, 133, 158, 195, 195, 214, 215, 229, 248, 270, 278, 303, 308, 317, 339, 358, 369, 375, 400, 465, 497, 503, 519, 580, 586, 606, 645, 667, 719, 722, 747, 771, 774, 800, 839, 872, 901, 902, 946, 1055, 1120, 1161, 1244, 1266, 1500, 3087, 3122, 3482, 3492], "ζ = 1/4": [-480, 41, 50, 86, 118, 129, 147, 150, 181, 199, 202, 228, 237, 243, 262, 268, 277, 293, 317, 322, 352, 377, 385, 397, 449, 498, 513, 525, 569, 583, 609, 648, 671, 712, 729, 739, 767, 778, 809, 835, 862, 895, 910, 942, 1052, 1124, 1160, 1246, 1263, 1501, 3088, 3121, 3484, 3491], "ζ = 1/2": [-480, 85, 91, 91, 108, 117, 150, 176, 200, 202, 202, 227, 233, 242, 244, 254, 255, 292, 311, 312, 324, 383, 390, 412, 428, 504, 518, 539, 551, 582, 610, 647, 673, 711, 728, 735, 765, 780, 818, 831, 854, 894, 912, 938, 1050, 1129, 1160, 1250, 1258, 1501, 3089, 3121, 3486, 3489]}, "(0, ζ, 0)": {"ζ = 0": [-277, 0, 0, 0, 112, 119, 138, 158, 193, 195, 214, 215, 228, 248, 277, 278, 296, 303, 316, 333, 339, 361, 385, 400, 471, 497, 519, 544, 578, 606, 639, 645, 667, 719, 722, 750, 774, 786, 800, 830, 870, 872, 901, 1050, 1082, 1120, 1149, 1257, 1266, 1500, 3087, 3139, 3482, 3512], "ζ = 1/4*": [-252, 26, 49, 59, 110, 123, 138, 153, 180, 189, 205, 222, 235, 242, 258, 284, 297, 312, 316, 335, 348, 365, 380, 399, 471, 494, 516, 558, 573, 612, 620, 646, 661, 721, 729, 746, 779, 788, 798, 826, 851, 884, 904, 1050, 1072, 1125, 1143, 1244, 1300, 1499, 3085, 3137, 3484, 3511], "ζ = 1/2": [-228, 41, 74, 91, 104, 126, 142, 152, 164, 181, 200, 202, 237, 244, 266, 285, 299, 313, 327, 332, 362, 369, 373, 396, 472, 493, 519, 568, 580, 588, 619, 647, 652, 723, 731, 746, 783, 787, 799, 817, 849, 880, 909, 1050, 1063, 1132, 1136, 1239, 1325, 1499, 3084, 3136, 3486, 3510]}, "(0, 0, ζ)": {"ζ = 0": [-341, 0, 0, 0, 112, 119, 133, 158, 195, 198, 213, 215, 229, 248, 276, 278, 298, 303, 317, 334, 339, 359, 400, 411, 474, 497, 519, 535, 581, 606, 612, 645, 667, 719, 734, 754, 774, 800, 809, 838, 851, 872, 901, 947, 1053, 1120, 1141, 1242, 1266, 1504, 3087, 3156, 3482, 3492], "ζ = 1/4*": [-341, 24, 33, 50, 100, 112, 137, 153, 177, 190, 206, 229, 237, 247, 272, 292, 295, 299, 323, 330, 337, 361, 402, 410, 470, 498, 513, 541, 570, 609, 612, 650, 666, 717, 737, 752, 775, 796, 812, 838, 854, 870, 902, 947, 1052, 1121, 1141, 1240, 1268, 1504, 3087, 3156, 3482, 3492], "ζ = 1/2": [-341, 39, 57, 76, 86, 103, 130, 139, 176, 194, 195, 233, 238, 249, 275, 287, 301, 311, 311, 333, 334, 365, 404, 409, 467, 498, 508, 553, 555, 609, 615, 654, 666, 715, 742, 748, 775, 793, 813, 837, 858, 865, 903, 947, 1052, 1122, 1140, 1239, 1271, 1504, 3087, 3156, 3482, 3492]}}, "density_of_states": {"bin_width_cm-1": 200, "percent_of_modes": [17, 24, 12, 16, 10, 6, 4, 2, 0, 0, 0, 0, 0, 0, 0, 4, 0, 4], "percent_imaginary": 1.8}, "mean_frequency_cm-1": null, "zero_point_energy_meV_per_atom": null, "vibrational_entropy_J_per_K_mol_atoms": null, "isochoric_heat_capacity_J_per_K_mol_atoms": null}, "structure": {"cell": {"a": 4.666, "b": 5.645, "c": 7.128, "alpha": 100.49, "beta": 98.03, "gamma": 100.67}, "sites": [["H", "1a", 0, 0, 0], ["H", "2i", 0.2205, 0.6654, 0.8937], ["H", "2i", 0.439, 0.3009, 0.3293], ["As", "1f", 0.5, 0, 0.5], ["As", "2i", 0.1079, 0.2591, 0.7727], ["O", "2i", 0.0004, 0.794, 0.021], ["O", "2i", 0.1817, 0.735, 0.3979], ["O", "2i", 0.3228, 0.5515, 0.8169], ["O", "2i", 0.3341, 0.0633, 0.7229], ["O", "2i", 0.3096, 0.1986, 0.3945]], "relaxed_in": "r²SCAN+rVV10", "starting_structure": "a calculated one from the Materials Project"}, "ground_state": {"method": "r²SCAN+rVV10", "program": "our DFT code", "energy_above_hull_meV_per_atom": 0, "magnetic_order": "none"}, "notes_on_the_results": {"notes": ["There are imaginary modes at 11 of the 12 wavevectors that were calculated. The lowest calculated mode is 485i cm⁻¹ at Γ. It has 56% of its kinetic energy on H, 27% on O and 16% on As. H moves furthest. So the crystal would distort at 0 K, unless zero-point motion prevents it. Heat can make such a structure stable, which harmonic phonons can't show.", "The sums over the modes don't count as values, since they need every mode to be real. With every imaginary mode, which is 1.8% of all, taken as a real one of the same size, the sums over the zone give a mean frequency of 746 cm⁻¹, a zero-point energy of 138.7 meV per atom, and at 298 K an entropy of 13.5 and a heat capacity of 14.0 J/(K·mol of atoms). The lowest gap in the spectrum runs from 676 to 705 cm⁻¹."]}, "run_times": {"this_property": ["Our DFT code, r²SCAN+rVV10 single point, 368 runs: from 5 s (18 atoms, 96 k-points) to 91 s (72 atoms, 24 k-points) on 16 vCPUs, summing to 2.2 h.", "Our DFT code, r²SCAN DFPT permittivity and Born charges with their ground state (18 atoms, 60 k-points, further k-points of its own for the field's response): 12 s on 16 vCPUs (AMD EPYC).", "phonopy, phonon spectrum and thermal properties from given force constants (18 atoms): 33 s on 4 vCPUs (Intel Xeon).", "phonopy, phonon density of states from given force constants (18 atoms): 13 s on 4 vCPUs (Intel Xeon).", "phonopy, phonon dispersion from given force constants (18 atoms): 2 s on 4 vCPUs (Intel Xeon).", "Together these used 35 vCPU-hours."]}}